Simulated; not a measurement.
{"formula": "Sr5InSe6", "space_group": "C2/m", "property": "Bader charges", "method": {"name": "r²SCAN+rVV10, with Bader's analysis of the density", "program": "our DFT code", "known_error": "In our tests on over 100 crystals, our DFT code's and VASP's mean charges of an element differed by 0.01 e in the median, and by about 0.3 e at most, in perchlorates, where our DFT code's match a calculation with all the electrons."}, "notes": ["A Bader charge is not an oxidation state: in a salt it's usually smaller, and in an alloy it also counts how the atoms share the space.", "Our own script averages the atoms' charges, and gives any maximum of the density on a bond between two like atoms of a non-metal or metalloid to those atoms.", "The remaining notes are on the crystal's structure and ground state.", "r²SCAN+rVV10 can choose the wrong magnetic order, or give one to a crystal that really has none."], "caution": "The crystal's structure or ground state is in some doubt; see the notes after the results.", "values": {"mean_charges_e": {"Sr": 1.5, "In": 0.91, "Se": -1.4}, "mean_basin_volumes_Å3": {"Sr": 19.4, "In": 23.1, "Se": 39.4}}, "structure": {"cell": {"a": 7.589, "b": 13.143, "c": 7.588, "beta": 109.47}, "sites": [["Sr", "2a", 0, 0, 0], ["Sr", "4g", 0, 0.334, 0], ["Sr", "4h", 0, 0.1669, 0.5], ["In", "2d", 0, 0.5, 0.5], ["Se", "4i", 0.2544, 0, 0.7458], ["Se", "8j", 0.246, 0.3363, 0.7468]], "relaxed_in": "r²SCAN+rVV10", "starting_structure": "a calculated one from the Alexandria database"}, "ground_state": {"method": "r²SCAN+rVV10", "program": "our DFT code", "energy_above_hull_meV_per_atom": 77, "magnetic_order": "antiferromagnetic"}, "notes_on_the_results": {"notes": ["The remaining notes are on the crystal's structure and ground state.", "In r²SCAN+rVV10, a gap as narrow as this crystal's is often half the real one, or less."]}, "run_times": {"this_property": ["Our DFT code, r²SCAN+rVV10 single point with Bader charges (24 atoms, 147 k-points, spin-polarised): 2.3 min on 16 vCPUs (Intel Xeon)."]}}